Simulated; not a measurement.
{"formula": "HfMoB2", "space_group": "Amm2", "property": "relaxed structure and formation energy", "method": {"name": "r²SCAN", "program": "dft", "known_error": "On alloys and other crystals with few anions or none in our tests, it missed measured formation enthalpies by 0.05 eV per atom and volumes by 1.5% on average. Its competing phases and elements may have used any of our builds. Put on one zero, their energies agreed within 0.13 meV per atom in nine of ten, but about one magnetic run in fifty ended in another state."}, "notes": ["A learned potential took the relaxation's first steps, and DFT finished it. No distortion of lower symmetry was looked for, except any that an order of spins or orbitals brings, so the crystal may be unstable against one.", "The values with spin–orbit coupling rest on a further run, with no atom moved. All the others leave it out.", "The hull is built from a list of measured and predicted phases of these elements, in the same method. Most of those were relaxed by a learned potential and then loosely by DFT, which in a few left the potential's cell as it was.", "In our tests the cohesive energies of 22 transition metals missed by 0.4 eV per atom on average, and a compound carries its elements' errors in proportion.", "The states at the Fermi level are averaged over about 0.1 eV.", "A label such as B1 counts that element's sites, in the structure's order.", "The formation energy is relative to hcp Hf, bcc Mo and α-rhombohedral B.", "Our list of phases has no other structure of this formula, so none was compared."], "structure": {"cell": {"a": 3.162, "b": 3.264, "c": 8.839}, "sites": [["Hf", "2a", 0, 0, 0], ["Mo", "2b", 0.5, 0, 0.2899], ["B", "2a", 0, 0, 0.7098], ["B", "2b", 0.5, 0, 0.6007]], "relaxed_in": "r²SCAN", "before_relaxation": {"source": "a calculated one from the Alexandria database", "space_group": "Amm2", "cell": {"a": 3.171, "b": 3.276, "c": 8.884}, "sites": [["Hf", "2a", 0, 0, 0], ["Mo", "2b", 0.5, 0, 0.2893], ["B", "2a", 0, 0, 0.7087], ["B", "2b", 0.5, 0, 0.601]]}}, "values": {"formation_energy_eV_per_atom": -0.767, "energy_above_hull_meV_per_atom": 42, "cohesive_energy_eV_per_atom": 6.86, "band_gap_eV": 0.0, "states_at_fermi_level_per_eV_per_atom": 0.12, "unenhanced_sommerfeld_coefficient_mJ_per_K2_per_mol_of_atoms": 0.29, "density_g_per_cm3": 10.78, "volume_Å3_per_atom": 11.4, "magnetic_order": "none", "formation_energy_with_spin_orbit_eV_per_atom": -0.77, "band_gap_with_spin_orbit_eV": 0.0, "states_at_fermi_level_with_spin_orbit_per_eV_per_atom": 0.13, "dimensions_of_bonding": 3, "is_polar": true, "nearest_neighbours_Å": {"B–B": 1.85, "Mo–B": 2.34, "Hf–B": 2.44}, "neighbours": {"Hf": "7 B (4 at 2.44, 2 at 2.47 and 1 at 2.56 Å), 6 Mo (4 at 2.93 and 2 at 3.01 Å) and 4 Hf (2 at 3.16 and 2 at 3.26 Å)", "Mo": "7 B (2 at 2.34, 4 at 2.38 and 1 at 2.75 Å), 6 Hf (4 at 2.93 and 2 at 3.01 Å) and 4 Mo (2 at 3.16 and 2 at 3.26 Å)", "B1": "2 B at 1.85 Å (117° apart), 4 Mo at 2.38 Å and 3 Hf (2 at 2.47 and 1 at 2.56 Å)", "B2": "2 B at 1.85 Å (117° apart), 3 Mo (2 at 2.34 and 1 at 2.75 Å) and 4 Hf at 2.44 Å"}, "lowest_mixture_of_other_formulas": [{"formula": "Hf2Mo3B4", "space_group": "Pnma", "share_of_atoms": 0.75, "formation_energy_eV_per_atom": -0.723, "structure_is_by_analogy": true}, {"formula": "HfB2", "space_group": "P6/mmm", "share_of_atoms": 0.25, "formation_energy_eV_per_atom": -1.07, "structure_is_from": "the Materials Project"}], "energy_above_that_mixture_meV_per_atom": 42}, "notes_on_the_results": {"notes": ["The relaxed crystal is itself among the listed phases, one built by analogy with a form of TiMoB₂.", "No lower state came from starting with parallel spins.", "Its electrons could fill whole bands, but these overlap the next by at least 1.00 eV."]}, "run_times": {"relaxation_and_ground_state": ["The learned potential PET-MAD, first guess at the structure, which DFT may not use (4 atoms): 17 s on 4 vCPUs (AMD EPYC).", "r²SCAN single point, 4 runs (4 atoms): from 8 s (200 k-points, spin-polarised) to 17 s (672 k-points, spin-polarised, light settings) on 4 vCPUs (Intel Xeon), summing to 48 s.", "r²SCAN relaxation (4 atoms, 864 k-points, 6 steps): 19 s on 4 vCPUs (Intel Xeon).", "r²SCAN relaxation (4 atoms, 4,500 k-points, 5 steps): 25 s on 16 vCPUs (Intel Xeon).", "r²SCAN single point with band energies (4 atoms, 972 k-points, bands at 704 k-points): 18 s on 4 vCPUs (Intel Xeon).", "r²SCAN single point with density of states (4 atoms, 4,000 k-points): 8 s on 16 vCPUs (AMD EPYC).", "r²SCAN+SOC single point with density of states (4 atoms, 4,000 k-points): 28 s on 16 vCPUs (AMD EPYC).", "Together these used 23 vCPU-minutes."]}}